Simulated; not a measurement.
{"material": "amorphous Si₁O₁.₇₁N₀.₁₉ on GaN", "family": "amorphous insulators on GaN and silicon carbide", "design": {"channel": "GaN", "host": "Si", "guest": "Si", "share": 0.1, "nitrogen": 0.1}, "what": "one periodic stack of amorphous Si₁O₁.₇₁N₀.₁₉ and GaN(0001), with two interfaces", "formula": "Ga120H18N130O80Si43", "method": "Quenched from the melt with the learned potential PET-MAD, and partly relaxed in r²SCAN with the channel's inner planes held. The barriers use this stack's line-up, HSE06 edges for the channel, and dielectric-dependent PBE0 edges for the vibrating glass. The channel is two mirrored halves, whose backs are capped with hydrogen and face each other across a gap.", "check_against_measurements": {"summary": "Barriers for holes were compared with 18 photoemission values from three groups, mostly of simple oxides on GaN. A change of insulator within one group's values was 0.63 eV off, against 1.03 eV for predicting no change, but among the metal oxides alone it was hardly better than predicting no change. Barriers for electrons failed the same check (1.6 eV off, no better than no change), and oxynitrides, the interface's own dipole and the other properties are unchecked.", "properties": {"barrier for holes": {"bar": "missed, with an error in a change of 0.63 eV, where 0.5 was allowed and predicting no change gives 1.03", "least_change_taken_as_resolved": "0.65 eV"}}, "failed": {"barrier for electrons": "an error in a change of 1.63 eV, against a bar of 0.50 and 1.60 for predicting no change"}}, "known_limit": "Against 12 measured cases on GaN and SiC, ten of this method's conduction edges were within about 0.8 eV, as often high as low. MgO's was about 3 eV too low, and that of an oxide of Al and Ti 1.5 eV too high. So a change in the barrier for electrons between insulators was no better than predicting none.", "caveats": ["By our own rule, a cell is partly crystallised if its cations' strongest Bragg peak is over half a perfect crystal's. Glassy ones have 0.15 to 0.4 of it, and some lie between.", "The hybrid's gaps of these glasses can miss those of real films by about 2 eV either way. Silica's is 9.9 eV against a measured 8.9 (Afanas'ev and Stesmans, 2000), and MgO's barriers on GaN are 2.3 eV for holes and 0.1 for electrons, against a measured 1.2 and 2.8 (Supardan and colleagues, 2019)."], "against_photoemission": "This very pair wasn't compared. In the check's SiO₂ on GaN, the barrier for holes is within 0.1 eV of the median of 2 series of measurements (whose values span 1.2 eV). Nitrogen moves the valence edge, and this design may miss by another amount.", "quench_ps": 13.8, "partly_crystallised": false, "strongest_bragg_peak_of_the_cations": 0.231, "barriers_ev": {"electrons": 3.522, "holes": 1.87}, "r2scan_gap_at_one_k_point_ev": 2.03, "largest_force_left_ev_angstrom": 0.065, "structure_from_learned_potential": {"lattice_angstrom": [[9.567, 5.524, 0.0], [-9.567, 5.524, 0.0], [0.0, 0.0, 46.827]], "sites_fractional": [["Ga", 0.9943, 0.5023, 0.5981], ["Ga", 0.1639, 0.8379, 0.6005], ["Ga", 0.9975, 0.9973, 0.5992], ["Ga", 0.1612, 0.3347, 0.5987], ["Ga", 0.333, 0.6731, 0.5928], ["Ga", 0.3274, 0.1732, 0.6014], ["Ga", 0.4994, 0.5008, 0.5958], ["Ga", 0.6591, 0.8341, 0.5973], ["Ga", 0.4947, 0.0144, 0.601], ["Ga", 0.6676, 0.339, 0.6025], ["Ga", 0.8227, 0.6669, 0.5997], ["Ga", 0.8413, 0.1715, 0.5999], ["N", 0.1635, 0.6685, 0.5854], ["N", 0.3257, 0.0063, 0.5858], ["N", 0.162, 0.1704, 0.5858], ["N", 0.3296, 0.5022, 0.5857], ["N", 0.4949, 0.8457, 0.5855], ["N", 0.4989, 0.3339, 0.5851], ["N", 0.6602, 0.6684, 0.5831], ["N", 0.8303, 0.9985, 0.586], ["N", 0.6723, 0.1721, 0.5875], ["N", 0.8274, 0.5028, 0.5858], ["N", 0.9943, 0.8276, 0.5855], ["N", 0.0016, 0.3394, 0.5845], ["Ga", 0.1644, 0.667, 0.5432], ["Ga", 0.3321, 0.0009, 0.5444], ["Ga", 0.1669, 0.1667, 0.5441], ["Ga", 0.3326, 0.4989, 0.5428], ["Ga", 0.5009, 0.837, 0.5431], ["Ga", 0.5003, 0.332, 0.5439], ["Ga", 0.6669, 0.6669, 0.5426], ["Ga", 0.8338, 0.0002, 0.544], ["Ga", 0.668, 0.1681, 0.5451], ["Ga", 0.831, 0.4999, 0.5443], ["Ga", 0.9991, 0.8318, 0.5441], ["Ga", 0.0001, 0.3338, 0.5433], ["N", 0.0, 0.5, 0.53], ["N", 0.1667, 0.8333, 0.53], ["N", 0.0, 0.0, 0.53], ["N", 0.1667, 0.3333, 0.53], ["N", 0.3333, 0.6667, 0.53], ["N", 0.3333, 0.1667, 0.53], ["N", 0.5, 0.5, 0.53], ["N", 0.6667, 0.8333, 0.53], ["N", 0.5, 0.0, 0.53], ["N", 0.6667, 0.3333, 0.53], ["N", 0.8333, 0.6667, 0.53], ["N", 0.8333, 0.1667, 0.53], ["Ga", 0.0, 0.5, 0.4882], ["Ga", 0.1667, 0.8333, 0.4882], ["Ga", 0.0, 0.0, 0.4882], ["Ga", 0.1667, 0.3333, 0.4882], ["Ga", 0.3333, 0.6667, 0.4882], ["Ga", 0.3333, 0.1667, 0.4882], ["Ga", 0.5, 0.5, 0.4882], ["Ga", 0.6667, 0.8333, 0.4882], ["Ga", 0.5, 0.0, 0.4882], ["Ga", 0.6667, 0.3333, 0.4882], ["Ga", 0.8333, 0.6667, 0.4882], ["Ga", 0.8333, 0.1667, 0.4882], ["N", 0.1667, 0.6667, 0.4746], ["N", 0.3333, 1.0, 0.4746], ["N", 0.1667, 0.1667, 0.4746], ["N", 0.3333, 0.5, 0.4746], ["N", 0.5, 0.8333, 0.4746], ["N", 0.5, 0.3333, 0.4746], ["N", 0.6667, 0.6667, 0.4746], ["N", 0.8333, 1.0, 0.4746], ["N", 0.6667, 0.1667, 0.4746], ["N", 0.8333, 0.5, 0.4746], ["N", 0.0, 0.8333, 0.4746], ["N", 1.0, 0.3333, 0.4746], ["Ga", 0.1667, 0.6667, 0.4328], ["Ga", 0.3333, 1.0, 0.4328], ["Ga", 0.1667, 0.1667, 0.4328], ["Ga", 0.3333, 0.5, 0.4328], ["Ga", 0.5, 0.8333, 0.4328], ["Ga", 0.5, 0.3333, 0.4328], ["Ga", 0.6667, 0.6667, 0.4328], ["Ga", 0.8333, 1.0, 0.4328], ["Ga", 0.6667, 0.1667, 0.4328], ["Ga", 0.8333, 0.5, 0.4328], ["Ga", 0.0, 0.8333, 0.4328], ["Ga", 1.0, 0.3333, 0.4328], ["N", 0.0, 0.5, 0.4191], ["N", 0.1667, 0.8333, 0.4191], ["N", 0.0, 0.0, 0.4191], ["N", 0.1667, 0.3333, 0.4191], ["N", 0.3333, 0.6667, 0.4191], ["N", 0.3333, 0.1667, 0.4191], ["N", 0.5, 0.5, 0.4191], ["N", 0.6667, 0.8333, 0.4191], ["N", 0.5, 0.0, 0.4191], ["N", 0.6667, 0.3333, 0.4191], ["N", 0.8333, 0.6667, 0.4191], ["N", 0.8333, 0.1667, 0.4191], ["Ga", 0.0, 0.5, 0.3773], ["Ga", 0.1667, 0.8333, 0.3773], ["Ga", 0.0, 0.0, 0.3773], ["Ga", 0.1667, 0.3333, 0.3773], ["Ga", 0.3333, 0.6667, 0.3773], ["Ga", 0.3333, 0.1667, 0.3773], ["Ga", 0.5, 0.5, 0.3773], ["Ga", 0.6667, 0.8333, 0.3773], ["Ga", 0.5, 0.0, 0.3773], ["Ga", 0.6667, 0.3333, 0.3773], ["Ga", 0.8333, 0.6667, 0.3773], ["Ga", 0.8333, 0.1667, 0.3773], ["N", 0.1667, 0.6667, 0.3637], ["N", 0.3333, 1.0, 0.3637], ["N", 0.1667, 0.1667, 0.3637], ["N", 0.3333, 0.5, 0.3637], ["N", 0.5, 0.8333, 0.3637], ["N", 0.5, 0.3333, 0.3637], ["N", 0.6667, 0.6667, 0.3637], ["N", 0.8333, 1.0, 0.3637], ["N", 0.6667, 0.1667, 0.3637], ["N", 0.8333, 0.5, 0.3637], ["N", 0.0, 0.8333, 0.3637], ["N", 1.0, 0.3333, 0.3637], ["H", 0.3333, 1.0, 0.3419], ["H", 0.1667, 0.1667, 0.3419], ["H", 0.3333, 0.5, 0.3419], ["H", 0.5, 0.8333, 0.3419], ["H", 0.6667, 0.6667, 0.3419], ["H", 0.6667, 0.1667, 0.3419], ["H", 0.8333, 0.5, 0.3419], ["H", 0.0, 0.8333, 0.3419], ["H", 1.0, 0.3333, 0.3419], ["Ga", 0.0027, 0.5004, 0.9986], ["Ga", 0.165, 0.8413, 0.999], ["Ga", 0.9979, 0.0025, 0.002], ["Ga", 0.1676, 0.3325, 0.9981], ["Ga", 0.3293, 0.6618, 0.0015], ["Ga", 0.3435, 0.1651, 0.9999], ["Ga", 0.5078, 0.5089, 0.9957], ["Ga", 0.6629, 0.8328, 0.0015], ["Ga", 0.4926, 0.991, 0.0039], ["Ga", 0.6608, 0.3287, 0.0047], ["Ga", 0.8298, 0.6628, 0.9971], ["Ga", 0.8365, 0.17, 0.0038], ["N", 0.1642, 0.6729, 0.0131], ["N", 0.3319, 0.9981, 0.0162], ["N", 0.1727, 0.1668, 0.0123], ["N", 0.3373, 0.4951, 0.0131], ["N", 0.4957, 0.8277, 0.0159], ["N", 0.5009, 0.3403, 0.0133], ["N", 0.6697, 0.6687, 0.0132], ["N", 0.831, 0.9984, 0.015], ["N", 0.6623, 0.1623, 0.0138], ["N", 0.8321, 0.4963, 0.0122], ["N", 0.9935, 0.8308, 0.0125], ["N", 0.0045, 0.3376, 0.0152], ["Ga", 0.1666, 0.6681, 0.0548], ["Ga", 0.3321, 0.9993, 0.0566], ["Ga", 0.1683, 0.168, 0.0548], ["Ga", 0.3344, 0.4986, 0.0546], ["Ga", 0.4992, 0.8317, 0.0566], ["Ga", 0.4988, 0.3351, 0.0554], ["Ga", 0.6668, 0.6659, 0.0547], ["Ga", 0.8328, 0.9988, 0.0563], ["Ga", 0.6661, 0.1657, 0.0565], ["Ga", 0.8351, 0.5012, 0.055], ["Ga", 0.9991, 0.8323, 0.0548], ["Ga", 0.0023, 0.3354, 0.0558], ["N", 0.0, 0.5, 0.0691], ["N", 0.1667, 0.8333, 0.0691], ["N", 0.0, 0.0, 0.0691], ["N", 0.1667, 0.3333, 0.0691], ["N", 0.3333, 0.6667, 0.0691], ["N", 0.3333, 0.1667, 0.0691], ["N", 0.5, 0.5, 0.0691], ["N", 0.6667, 0.8333, 0.0691], ["N", 0.5, 0.0, 0.0691], ["N", 0.6667, 0.3333, 0.0691], ["N", 0.8333, 0.6667, 0.0691], ["N", 0.8333, 0.1667, 0.0691], ["Ga", 0.0, 0.5, 0.1109], ["Ga", 0.1667, 0.8333, 0.1109], ["Ga", 0.0, 0.0, 0.1109], ["Ga", 0.1667, 0.3333, 0.1109], ["Ga", 0.3333, 0.6667, 0.1109], ["Ga", 0.3333, 0.1667, 0.1109], ["Ga", 0.5, 0.5, 0.1109], ["Ga", 0.6667, 0.8333, 0.1109], ["Ga", 0.5, 0.0, 0.1109], ["Ga", 0.6667, 0.3333, 0.1109], ["Ga", 0.8333, 0.6667, 0.1109], ["Ga", 0.8333, 0.1667, 0.1109], ["N", 0.1667, 0.6667, 0.1246], ["N", 0.3333, 1.0, 0.1246], ["N", 0.1667, 0.1667, 0.1246], ["N", 0.3333, 0.5, 0.1246], ["N", 0.5, 0.8333, 0.1246], ["N", 0.5, 0.3333, 0.1246], ["N", 0.6667, 0.6667, 0.1246], ["N", 0.8333, 1.0, 0.1246], ["N", 0.6667, 0.1667, 0.1246], ["N", 0.8333, 0.5, 0.1246], ["N", 0.0, 0.8333, 0.1246], ["N", 1.0, 0.3333, 0.1246], ["Ga", 0.1667, 0.6667, 0.1664], ["Ga", 0.3333, 1.0, 0.1664], ["Ga", 0.1667, 0.1667, 0.1664], ["Ga", 0.3333, 0.5, 0.1664], ["Ga", 0.5, 0.8333, 0.1664], ["Ga", 0.5, 0.3333, 0.1664], ["Ga", 0.6667, 0.6667, 0.1664], ["Ga", 0.8333, 1.0, 0.1664], ["Ga", 0.6667, 0.1667, 0.1664], ["Ga", 0.8333, 0.5, 0.1664], ["Ga", 0.0, 0.8333, 0.1664], ["Ga", 1.0, 0.3333, 0.1664], ["N", 0.0, 0.5, 0.1801], ["N", 0.1667, 0.8333, 0.1801], ["N", 0.0, 0.0, 0.1801], ["N", 0.1667, 0.3333, 0.1801], ["N", 0.3333, 0.6667, 0.1801], ["N", 0.3333, 0.1667, 0.1801], ["N", 0.5, 0.5, 0.1801], ["N", 0.6667, 0.8333, 0.1801], ["N", 0.5, 0.0, 0.1801], ["N", 0.6667, 0.3333, 0.1801], ["N", 0.8333, 0.6667, 0.1801], ["N", 0.8333, 0.1667, 0.1801], ["Ga", 0.0, 0.5, 0.2219], ["Ga", 0.1667, 0.8333, 0.2219], ["Ga", 0.0, 0.0, 0.2219], ["Ga", 0.1667, 0.3333, 0.2219], ["Ga", 0.3333, 0.6667, 0.2219], ["Ga", 0.3333, 0.1667, 0.2219], ["Ga", 0.5, 0.5, 0.2219], ["Ga", 0.6667, 0.8333, 0.2219], ["Ga", 0.5, 0.0, 0.2219], ["Ga", 0.6667, 0.3333, 0.2219], ["Ga", 0.8333, 0.6667, 0.2219], ["Ga", 0.8333, 0.1667, 0.2219], ["N", 0.1667, 0.6667, 0.2355], ["N", 0.3333, 1.0, 0.2355], ["N", 0.1667, 0.1667, 0.2355], ["N", 0.3333, 0.5, 0.2355], ["N", 0.5, 0.8333, 0.2355], ["N", 0.5, 0.3333, 0.2355], ["N", 0.6667, 0.6667, 0.2355], ["N", 0.8333, 1.0, 0.2355], ["N", 0.6667, 0.1667, 0.2355], ["N", 0.8333, 0.5, 0.2355], ["N", 0.0, 0.8333, 0.2355], ["N", 1.0, 0.3333, 0.2355], ["H", 0.3333, 1.0, 0.2573], ["H", 0.1667, 0.1667, 0.2573], ["H", 0.3333, 0.5, 0.2573], ["H", 0.5, 0.8333, 0.2573], ["H", 0.6667, 0.6667, 0.2573], ["H", 0.6667, 0.1667, 0.2573], ["H", 0.8333, 0.5, 0.2573], ["H", 0.0, 0.8333, 0.2573], ["H", 1.0, 0.3333, 0.2573], ["Si", 0.9049, 0.3065, 0.7147], ["Si", 0.242, 0.1648, 0.892], ["O", 0.8277, 0.9109, 0.6653], ["O", 0.1734, 0.4341, 0.7836], ["O", 0.203, 0.5238, 0.9154], ["O", 0.1069, 0.0076, 0.7794], ["O", 0.659, 0.9672, 0.6881], ["O", 0.1229, 0.1927, 0.8792], ["O", 0.4811, 0.51, 0.6375], ["N", 0.9049, 0.1466, 0.9142], ["O", 0.0391, 0.5948, 0.7762], ["O", 0.561, 0.5264, 0.9576], ["O", 0.6638, 0.0337, 0.8812], ["O", 0.9086, 0.3353, 0.8159], ["O", 0.7817, 0.3841, 0.8621], ["O", 0.2824, 0.0759, 0.7321], ["O", 0.7427, 0.7317, 0.9141], ["O", 0.2123, 0.1337, 0.9262], ["Si", 0.3633, 0.0149, 0.9509], ["Si", 0.2485, 0.7739, 0.6648], ["Si", 0.1631, 0.4929, 0.9492], ["O", 0.1893, 0.6053, 0.6638], ["Si", 0.7184, 0.8597, 0.6915], ["O", 0.8673, 0.7161, 0.7795], ["Si", 0.0333, 0.7435, 0.7002], ["O", 0.8525, 0.1496, 0.7256], ["O", 0.4778, 0.0652, 0.6373], ["O", 0.3899, 0.4156, 0.6873], ["O", 0.4497, 0.5369, 0.9063], ["O", 0.0074, 0.8646, 0.6877], ["Si", 0.8013, 0.2709, 0.8434], ["O", 0.0507, 0.9736, 0.6345], ["Si", 0.4201, 0.6835, 0.7446], ["O", 0.487, 0.7784, 0.7731], ["Si", 0.4947, 0.7641, 0.8076], ["Si", 0.5245, 0.5368, 0.7061], ["Si", 0.6847, 0.3872, 0.7295], ["O", 0.8738, 0.0229, 0.7729], ["N", 0.5992, 0.6915, 0.8105], ["Si", 0.2354, 0.3313, 0.7927], ["N", 0.6153, 0.6817, 0.6847], ["O", 0.0313, 0.5073, 0.9601], ["O", 0.4142, 0.8516, 0.6684], ["Si", 0.2301, 0.5985, 0.8451], ["O", 0.3987, 0.2891, 0.8889], ["O", 0.6315, 0.0272, 0.9344], ["O", 0.7044, 0.5544, 0.8172], ["Si", 0.0195, 0.5029, 0.6664], ["O", 0.3298, 0.6759, 0.8176], ["O", 0.2325, 0.0306, 0.876], ["Si", 0.0379, 0.6709, 0.8798], ["O", 0.8296, 0.6441, 0.9581], ["O", 0.3059, 0.6132, 0.9641], ["O", 0.7828, 0.4767, 0.7556], ["O", 0.5976, 0.7762, 0.6332], ["Si", 0.3617, 0.6175, 0.9035], ["O", 0.7721, 0.3308, 0.7112], ["Si", 0.033, 0.2482, 0.6605], ["O", 0.102, 0.6296, 0.8521], ["O", 0.2669, 0.2659, 0.7646], ["Si", 0.5687, 0.0048, 0.8525], ["O", 0.4714, 0.0055, 0.7186], ["Si", 0.7793, 0.4192, 0.8962], ["Si", 0.1152, 0.5126, 0.7625], ["Si", 0.0226, 0.2916, 0.8292], ["O", 0.76, 0.6539, 0.6369], ["N", 0.3546, 0.2272, 0.641], ["O", 0.8852, 0.9483, 0.8778], ["Si", 0.5, 0.9083, 0.6977], ["O", 0.3859, 0.0148, 0.9169], ["O", 0.9883, 0.7171, 0.7332], ["Si", 0.3517, 0.367, 0.654], ["O", 0.3435, 0.6464, 0.8705], ["O", 0.5436, 0.2512, 0.7408], ["O", 0.0055, 0.4045, 0.74], ["O", 0.0582, 0.1334, 0.6769], ["Si", 0.7712, 0.7206, 0.8055], ["O", 0.0012, 0.0411, 0.9605], ["Si", 0.4909, 0.2027, 0.652], ["O", 0.6379, 0.3336, 0.6412], ["Si", 0.9772, 0.1821, 0.9481], ["O", 0.3878, 0.4139, 0.8095], ["O", 0.9424, 0.5412, 0.9011], ["O", 0.9281, 0.179, 0.6342], ["Si", 0.6972, 0.5952, 0.9365], ["O", 0.6151, 0.8195, 0.964], ["O", 0.1956, 0.3513, 0.6433], ["Si", 0.3039, 0.9426, 0.8874], ["O", 0.7912, 0.8888, 0.723], ["Si", 0.9938, 0.97, 0.6658], ["O", 0.9601, 0.5898, 0.6845], ["O", 0.6325, 0.4809, 0.7125], ["Si", 0.9854, 0.0241, 0.7964], ["N", 0.1923, 0.9374, 0.9626], ["O", 0.1817, 0.7868, 0.8953], ["O", 0.4261, 0.9135, 0.9647], ["Si", 0.1821, 0.1083, 0.7515], ["O", 0.8841, 0.8855, 0.8161], ["N", 0.6636, 0.4732, 0.9076], ["Si", 0.5314, 0.8698, 0.9446], ["O", 0.4723, 0.7794, 0.7173], ["O", 0.1988, 0.8067, 0.6953], ["O", 0.6417, 0.1541, 0.836], ["Si", 0.9528, 0.1185, 0.8812], ["Si", 0.1009, 0.9909, 0.9424], ["O", 0.5311, 0.5037, 0.8573], ["O", 0.8479, 0.1679, 0.9659], ["Si", 0.5428, 0.5257, 0.8234], ["Si", 0.7371, 0.1242, 0.9105], ["O", 0.4694, 0.1906, 0.6868], ["O", 0.4481, 0.1639, 0.9673], ["O", 0.0067, 0.8822, 0.9189], ["N", 0.9938, 0.3486, 0.6826], ["O", 0.1607, 0.4314, 0.8406], ["Si", 0.6284, 0.6641, 0.6485], ["O", 0.4683, 0.5683, 0.7363], ["O", 0.5664, 0.9005, 0.8281], ["N", 0.0833, 0.1971, 0.8105], ["O", 0.1907, 0.8157, 0.6378], ["O", 0.4102, 0.9492, 0.8632], ["Si", 0.8914, 0.0382, 0.7384], ["Si", 0.8845, 0.8205, 0.8951], ["Si", 0.9208, 0.6256, 0.7618], ["O", 0.7437, 0.2738, 0.9119], ["N", 0.1313, 0.326, 0.9577], ["O", 0.4485, 0.7713, 0.9181], ["O", 0.2538, 0.6206, 0.7455], ["O", 0.0545, 0.0923, 0.7321], ["Si", 0.5148, 0.4525, 0.89], ["Si", 0.4377, 0.1304, 0.719], ["O", 0.9344, 0.7361, 0.8734], ["O", 0.9539, 0.4636, 0.6353], ["N", 0.9068, 0.2019, 0.8563]]}, "structure_after_r2scan": {"lattice_angstrom": [[9.567, 5.524, 0.0], [-9.567, 5.524, 0.0], [0.0, 0.0, 46.827]], "sites_fractional": [["Ga", 0.995, 0.5015, 0.5977], ["Ga", 0.1661, 0.8389, 0.6008], ["Ga", 0.0004, 0.9985, 0.5996], ["Ga", 0.1613, 0.3332, 0.5991], ["Ga", 0.3329, 0.6723, 0.5938], ["Ga", 0.3303, 0.1738, 0.6015], ["Ga", 0.5013, 0.5013, 0.5958], ["Ga", 0.6612, 0.8339, 0.5974], ["Ga", 0.4975, 0.0141, 0.6013], ["Ga", 0.6698, 0.3394, 0.602], ["Ga", 0.8257, 0.6674, 0.5992], ["Ga", 0.8443, 0.1721, 0.6], ["N", 0.1643, 0.6688, 0.5855], ["N", 0.3289, 0.0071, 0.586], ["N", 0.1646, 0.1707, 0.5859], ["N", 0.3306, 0.5019, 0.586], ["N", 0.4962, 0.8444, 0.5859], ["N", 0.501, 0.3348, 0.585], ["N", 0.662, 0.6685, 0.583], ["N", 0.8326, 0.9988, 0.5861], ["N", 0.6748, 0.1723, 0.5874], ["N", 0.8292, 0.5031, 0.5854], ["N", 0.9969, 0.8289, 0.5854], ["N", 0.0033, 0.3395, 0.5841], ["Ga", 0.1647, 0.6672, 0.5434], ["Ga", 0.3325, 0.0013, 0.5446], ["Ga", 0.1672, 0.1669, 0.5442], ["Ga", 0.3325, 0.4989, 0.5432], ["Ga", 0.5008, 0.8368, 0.5435], ["Ga", 0.5005, 0.3322, 0.544], ["Ga", 0.6671, 0.6669, 0.5426], ["Ga", 0.8341, 0.0003, 0.5442], ["Ga", 0.6684, 0.1681, 0.5451], ["Ga", 0.8312, 0.4999, 0.5441], ["Ga", 0.9995, 0.8321, 0.5442], ["Ga", 0.0004, 0.3338, 0.5432], ["N", 0.0, 0.5, 0.53], ["N", 0.1667, 0.8333, 0.53], ["N", 0.0, 0.0, 0.53], ["N", 0.1667, 0.3333, 0.53], ["N", 0.3333, 0.6667, 0.53], ["N", 0.3333, 0.1667, 0.53], ["N", 0.5, 0.5, 0.53], ["N", 0.6667, 0.8333, 0.53], ["N", 0.5, 0.0, 0.53], ["N", 0.6667, 0.3333, 0.53], ["N", 0.8333, 0.6667, 0.53], ["N", 0.8333, 0.1667, 0.53], ["Ga", 0.0, 0.5, 0.4882], ["Ga", 0.1667, 0.8333, 0.4882], ["Ga", 0.0, 0.0, 0.4882], ["Ga", 0.1667, 0.3333, 0.4882], ["Ga", 0.3333, 0.6667, 0.4882], ["Ga", 0.3333, 0.1667, 0.4882], ["Ga", 0.5, 0.5, 0.4882], ["Ga", 0.6667, 0.8333, 0.4882], ["Ga", 0.5, 0.0, 0.4882], ["Ga", 0.6667, 0.3333, 0.4882], ["Ga", 0.8333, 0.6667, 0.4882], ["Ga", 0.8333, 0.1667, 0.4882], ["N", 0.1667, 0.6667, 0.4746], ["N", 0.3333, 1.0, 0.4746], ["N", 0.1667, 0.1667, 0.4746], ["N", 0.3333, 0.5, 0.4746], ["N", 0.5, 0.8333, 0.4746], ["N", 0.5, 0.3333, 0.4746], ["N", 0.6667, 0.6667, 0.4746], ["N", 0.8333, 1.0, 0.4746], ["N", 0.6667, 0.1667, 0.4746], ["N", 0.8333, 0.5, 0.4746], ["N", 0.0, 0.8333, 0.4746], ["N", 1.0, 0.3333, 0.4746], ["Ga", 0.1667, 0.6667, 0.4328], ["Ga", 0.3333, 1.0, 0.4328], ["Ga", 0.1667, 0.1667, 0.4328], ["Ga", 0.3333, 0.5, 0.4328], ["Ga", 0.5, 0.8333, 0.4328], ["Ga", 0.5, 0.3333, 0.4328], ["Ga", 0.6667, 0.6667, 0.4328], ["Ga", 0.8333, 1.0, 0.4328], ["Ga", 0.6667, 0.1667, 0.4328], ["Ga", 0.8333, 0.5, 0.4328], ["Ga", 0.0, 0.8333, 0.4328], ["Ga", 1.0, 0.3333, 0.4328], ["N", 0.0, 0.5, 0.4191], ["N", 0.1667, 0.8333, 0.4191], ["N", 0.0, 0.0, 0.4191], ["N", 0.1667, 0.3333, 0.4191], ["N", 0.3333, 0.6667, 0.4191], ["N", 0.3333, 0.1667, 0.4191], ["N", 0.5, 0.5, 0.4191], ["N", 0.6667, 0.8333, 0.4191], ["N", 0.5, 0.0, 0.4191], ["N", 0.6667, 0.3333, 0.4191], ["N", 0.8333, 0.6667, 0.4191], ["N", 0.8333, 0.1667, 0.4191], ["Ga", 0.0, 0.5, 0.3773], ["Ga", 0.1667, 0.8333, 0.3773], ["Ga", 0.0, 0.0, 0.3773], ["Ga", 0.1667, 0.3333, 0.3773], ["Ga", 0.3333, 0.6667, 0.3773], ["Ga", 0.3333, 0.1667, 0.3773], ["Ga", 0.5, 0.5, 0.3773], ["Ga", 0.6667, 0.8333, 0.3773], ["Ga", 0.5, 0.0, 0.3773], ["Ga", 0.6667, 0.3333, 0.3773], ["Ga", 0.8333, 0.6667, 0.3773], ["Ga", 0.8333, 0.1667, 0.3773], ["N", 0.1667, 0.6667, 0.3637], ["N", 0.3333, 1.0, 0.3637], ["N", 0.1667, 0.1667, 0.3637], ["N", 0.3333, 0.5, 0.3637], ["N", 0.5, 0.8333, 0.3637], ["N", 0.5, 0.3333, 0.3637], ["N", 0.6667, 0.6667, 0.3637], ["N", 0.8333, 1.0, 0.3637], ["N", 0.6667, 0.1667, 0.3637], ["N", 0.8333, 0.5, 0.3637], ["N", 0.0, 0.8333, 0.3637], ["N", 1.0, 0.3333, 0.3637], ["H", 0.3333, 1.0, 0.3419], ["H", 0.1667, 0.1667, 0.3419], ["H", 0.3333, 0.5, 0.3419], ["H", 0.5, 0.8333, 0.3419], ["H", 0.6667, 0.6667, 0.3419], ["H", 0.6667, 0.1667, 0.3419], ["H", 0.8333, 0.5, 0.3419], ["H", 0.0, 0.8333, 0.3419], ["H", 1.0, 0.3333, 0.3419], ["Ga", 0.0037, 0.4984, 0.9982], ["Ga", 0.1655, 0.8388, 0.9988], ["Ga", 0.9987, 0.0003, 0.0018], ["Ga", 0.1682, 0.3301, 0.998], ["Ga", 0.3299, 0.6596, 0.0013], ["Ga", 0.3447, 0.1631, 0.9998], ["Ga", 0.5088, 0.5063, 0.9955], ["Ga", 0.6636, 0.8308, 0.0013], ["Ga", 0.4933, 0.9889, 0.0035], ["Ga", 0.6622, 0.3275, 0.0039], ["Ga", 0.8302, 0.6602, 0.9969], ["Ga", 0.8376, 0.1684, 0.0032], ["N", 0.165, 0.6707, 0.013], ["N", 0.3326, 0.996, 0.0161], ["N", 0.1734, 0.1644, 0.0123], ["N", 0.3381, 0.4931, 0.013], ["N", 0.4963, 0.826, 0.0158], ["N", 0.5018, 0.3379, 0.0132], ["N", 0.6702, 0.6665, 0.013], ["N", 0.8321, 0.9967, 0.0149], ["N", 0.6633, 0.1608, 0.0135], ["N", 0.8335, 0.4947, 0.0121], ["N", 0.9943, 0.8292, 0.0123], ["N", 0.0051, 0.3356, 0.015], ["Ga", 0.1666, 0.6679, 0.0547], ["Ga", 0.3322, 0.9991, 0.0565], ["Ga", 0.1683, 0.1677, 0.0547], ["Ga", 0.3345, 0.4982, 0.0545], ["Ga", 0.4992, 0.8315, 0.0565], ["Ga", 0.499, 0.335, 0.0553], ["Ga", 0.6668, 0.6657, 0.0546], ["Ga", 0.8328, 0.9986, 0.0561], ["Ga", 0.6662, 0.1656, 0.0562], ["Ga", 0.8351, 0.5008, 0.0549], ["Ga", 0.999, 0.832, 0.0547], ["Ga", 0.0022, 0.3352, 0.0557], ["N", 0.0, 0.5, 0.0691], ["N", 0.1667, 0.8333, 0.0691], ["N", 0.0, 0.0, 0.0691], ["N", 0.1667, 0.3333, 0.0691], ["N", 0.3333, 0.6667, 0.0691], ["N", 0.3333, 0.1667, 0.0691], ["N", 0.5, 0.5, 0.0691], ["N", 0.6667, 0.8333, 0.0691], ["N", 0.5, 0.0, 0.0691], ["N", 0.6667, 0.3333, 0.0691], ["N", 0.8333, 0.6667, 0.0691], ["N", 0.8333, 0.1667, 0.0691], ["Ga", 0.0, 0.5, 0.1109], ["Ga", 0.1667, 0.8333, 0.1109], ["Ga", 0.0, 0.0, 0.1109], ["Ga", 0.1667, 0.3333, 0.1109], ["Ga", 0.3333, 0.6667, 0.1109], ["Ga", 0.3333, 0.1667, 0.1109], ["Ga", 0.5, 0.5, 0.1109], ["Ga", 0.6667, 0.8333, 0.1109], ["Ga", 0.5, 0.0, 0.1109], ["Ga", 0.6667, 0.3333, 0.1109], ["Ga", 0.8333, 0.6667, 0.1109], ["Ga", 0.8333, 0.1667, 0.1109], ["N", 0.1667, 0.6667, 0.1246], ["N", 0.3333, 1.0, 0.1246], ["N", 0.1667, 0.1667, 0.1246], ["N", 0.3333, 0.5, 0.1246], ["N", 0.5, 0.8333, 0.1246], ["N", 0.5, 0.3333, 0.1246], ["N", 0.6667, 0.6667, 0.1246], ["N", 0.8333, 1.0, 0.1246], ["N", 0.6667, 0.1667, 0.1246], ["N", 0.8333, 0.5, 0.1246], ["N", 0.0, 0.8333, 0.1246], ["N", 1.0, 0.3333, 0.1246], ["Ga", 0.1667, 0.6667, 0.1664], ["Ga", 0.3333, 1.0, 0.1664], ["Ga", 0.1667, 0.1667, 0.1664], ["Ga", 0.3333, 0.5, 0.1664], ["Ga", 0.5, 0.8333, 0.1664], ["Ga", 0.5, 0.3333, 0.1664], ["Ga", 0.6667, 0.6667, 0.1664], ["Ga", 0.8333, 1.0, 0.1664], ["Ga", 0.6667, 0.1667, 0.1664], ["Ga", 0.8333, 0.5, 0.1664], ["Ga", 0.0, 0.8333, 0.1664], ["Ga", 1.0, 0.3333, 0.1664], ["N", 0.0, 0.5, 0.1801], ["N", 0.1667, 0.8333, 0.1801], ["N", 0.0, 0.0, 0.1801], ["N", 0.1667, 0.3333, 0.1801], ["N", 0.3333, 0.6667, 0.1801], ["N", 0.3333, 0.1667, 0.1801], ["N", 0.5, 0.5, 0.1801], ["N", 0.6667, 0.8333, 0.1801], ["N", 0.5, 0.0, 0.1801], ["N", 0.6667, 0.3333, 0.1801], ["N", 0.8333, 0.6667, 0.1801], ["N", 0.8333, 0.1667, 0.1801], ["Ga", 0.0, 0.5, 0.2219], ["Ga", 0.1667, 0.8333, 0.2219], ["Ga", 0.0, 0.0, 0.2219], ["Ga", 0.1667, 0.3333, 0.2219], ["Ga", 0.3333, 0.6667, 0.2219], ["Ga", 0.3333, 0.1667, 0.2219], ["Ga", 0.5, 0.5, 0.2219], ["Ga", 0.6667, 0.8333, 0.2219], ["Ga", 0.5, 0.0, 0.2219], ["Ga", 0.6667, 0.3333, 0.2219], ["Ga", 0.8333, 0.6667, 0.2219], ["Ga", 0.8333, 0.1667, 0.2219], ["N", 0.1667, 0.6667, 0.2355], ["N", 0.3333, 1.0, 0.2355], ["N", 0.1667, 0.1667, 0.2355], ["N", 0.3333, 0.5, 0.2355], ["N", 0.5, 0.8333, 0.2355], ["N", 0.5, 0.3333, 0.2355], ["N", 0.6667, 0.6667, 0.2355], ["N", 0.8333, 1.0, 0.2355], ["N", 0.6667, 0.1667, 0.2355], ["N", 0.8333, 0.5, 0.2355], ["N", 0.0, 0.8333, 0.2355], ["N", 1.0, 0.3333, 0.2355], ["H", 0.3333, 1.0, 0.2573], ["H", 0.1667, 0.1667, 0.2573], ["H", 0.3333, 0.5, 0.2573], ["H", 0.5, 0.8333, 0.2573], ["H", 0.6667, 0.6667, 0.2573], ["H", 0.6667, 0.1667, 0.2573], ["H", 0.8333, 0.5, 0.2573], ["H", 0.0, 0.8333, 0.2573], ["H", 1.0, 0.3333, 0.2573], ["Si", 0.9159, 0.3054, 0.7143], ["Si", 0.2434, 0.1563, 0.8912], ["O", 0.84, 0.9081, 0.6661], ["O", 0.1812, 0.4277, 0.7832], ["O", 0.2054, 0.5171, 0.9152], ["O", 0.1161, 0.0027, 0.7791], ["O", 0.6679, 0.963, 0.6872], ["O", 0.124, 0.1828, 0.8782], ["O", 0.4886, 0.5107, 0.6374], ["N", 0.9075, 0.1386, 0.9139], ["O", 0.0498, 0.5912, 0.7761], ["O", 0.5622, 0.5198, 0.9575], ["O", 0.6694, 0.0321, 0.8807], ["O", 0.9156, 0.3296, 0.8157], ["O", 0.7833, 0.3722, 0.8621], ["O", 0.2928, 0.0731, 0.7317], ["O", 0.7437, 0.7215, 0.9135], ["O", 0.2117, 0.125, 0.9253], ["Si", 0.3632, 0.0089, 0.9504], ["Si", 0.2562, 0.7705, 0.664], ["Si", 0.1639, 0.4877, 0.9489], ["O", 0.1925, 0.602, 0.6604], ["Si", 0.7283, 0.8569, 0.6918], ["O", 0.8768, 0.7118, 0.7793], ["Si", 0.0438, 0.7407, 0.7], ["O", 0.866, 0.1484, 0.7247], ["O", 0.4868, 0.0645, 0.6378], ["O", 0.4003, 0.4161, 0.6875], ["O", 0.4511, 0.5286, 0.9058], ["O", 0.0253, 0.867, 0.6876], ["Si", 0.8063, 0.2624, 0.8427], ["O", 0.0588, 0.9743, 0.6343], ["Si", 0.4317, 0.6828, 0.7447], ["O", 0.4982, 0.7776, 0.7731], ["Si", 0.5027, 0.7584, 0.8076], ["Si", 0.536, 0.5351, 0.7064], ["Si", 0.695, 0.3834, 0.7296], ["O", 0.8851, 0.0217, 0.7728], ["N", 0.6076, 0.6862, 0.8104], ["Si", 0.2445, 0.3262, 0.7925], ["N", 0.6258, 0.6792, 0.6848], ["O", 0.0315, 0.5015, 0.9598], ["O", 0.4216, 0.8421, 0.6674], ["Si", 0.2356, 0.5928, 0.8446], ["O", 0.3995, 0.2813, 0.8879], ["O", 0.6329, 0.0198, 0.9339], ["O", 0.7135, 0.5499, 0.817], ["Si", 0.0231, 0.4995, 0.6652], ["O", 0.3371, 0.6687, 0.8172], ["O", 0.2342, 0.022, 0.8753], ["Si", 0.042, 0.6645, 0.8791], ["O", 0.8299, 0.6372, 0.9581], ["O", 0.3053, 0.609, 0.9641], ["O", 0.7929, 0.4721, 0.7557], ["O", 0.609, 0.7779, 0.6337], ["Si", 0.364, 0.6102, 0.9032], ["O", 0.7834, 0.3302, 0.7107], ["Si", 0.0449, 0.249, 0.6602], ["O", 0.1074, 0.6247, 0.8513], ["O", 0.2759, 0.2611, 0.7644], ["Si", 0.5735, 0.9997, 0.852], ["O", 0.4798, 0.0034, 0.7163], ["Si", 0.7826, 0.4114, 0.8959], ["Si", 0.1261, 0.5093, 0.7623], ["Si", 0.0292, 0.2852, 0.8289], ["O", 0.7677, 0.6528, 0.6364], ["N", 0.3615, 0.2269, 0.641], ["O", 0.8851, 0.9389, 0.8775], ["Si", 0.5084, 0.9031, 0.6965], ["O", 0.3875, 0.0089, 0.9166], ["O", 0.9965, 0.7111, 0.7328], ["Si", 0.3613, 0.3676, 0.6544], ["O", 0.3473, 0.6414, 0.8703], ["O", 0.5552, 0.2457, 0.7407], ["O", 0.0184, 0.4054, 0.7389], ["O", 0.0687, 0.1337, 0.6767], ["Si", 0.7799, 0.716, 0.8053], ["O", 0.0041, 0.0356, 0.9603], ["Si", 0.4981, 0.2027, 0.6521], ["O", 0.6437, 0.3338, 0.6407], ["Si", 0.9796, 0.1758, 0.9476], ["O", 0.3974, 0.4093, 0.8091], ["O", 0.9458, 0.5346, 0.9003], ["O", 0.9464, 0.1826, 0.6327], ["Si", 0.6984, 0.5866, 0.9361], ["O", 0.6147, 0.8126, 0.9639], ["O", 0.2063, 0.353, 0.6437], ["Si", 0.3071, 0.9357, 0.8869], ["O", 0.7991, 0.8863, 0.7234], ["Si", 0.006, 0.9701, 0.6661], ["O", 0.9681, 0.5896, 0.6833], ["O", 0.6418, 0.4766, 0.7127], ["Si", 0.9954, 0.02, 0.7963], ["N", 0.1925, 0.9294, 0.962], ["O", 0.1852, 0.7798, 0.8948], ["O", 0.4282, 0.9096, 0.9643], ["Si", 0.1915, 0.1036, 0.7513], ["O", 0.893, 0.8807, 0.8157], ["N", 0.6649, 0.4633, 0.9075], ["Si", 0.5317, 0.8636, 0.9443], ["O", 0.4813, 0.7772, 0.7171], ["O", 0.2084, 0.7976, 0.6952], ["O", 0.6468, 0.1467, 0.8348], ["Si", 0.9542, 0.1091, 0.8807], ["Si", 0.1012, 0.9834, 0.9419], ["O", 0.5386, 0.4977, 0.8571], ["O", 0.8496, 0.1602, 0.9654], ["Si", 0.552, 0.5207, 0.8232], ["Si", 0.7408, 0.1185, 0.9105], ["O", 0.4785, 0.1947, 0.6867], ["O", 0.446, 0.1579, 0.9669], ["O", 0.0055, 0.8731, 0.9188], ["N", 0.0017, 0.3478, 0.6817], ["O", 0.1664, 0.4257, 0.8404], ["Si", 0.6373, 0.6635, 0.6486], ["O", 0.4816, 0.5686, 0.7365], ["O", 0.5718, 0.8926, 0.8286], ["N", 0.0925, 0.1927, 0.8103], ["O", 0.203, 0.8228, 0.6378], ["O", 0.4153, 0.9452, 0.8628], ["Si", 0.9022, 0.0364, 0.7383], ["Si", 0.8858, 0.8115, 0.8946], ["Si", 0.9309, 0.6212, 0.7618], ["O", 0.7504, 0.2692, 0.9127], ["N", 0.1324, 0.321, 0.9575], ["O", 0.4496, 0.7637, 0.918], ["O", 0.2656, 0.618, 0.7457], ["O", 0.064, 0.086, 0.7316], ["Si", 0.5171, 0.4443, 0.8896], ["Si", 0.4477, 0.1287, 0.7185], ["O", 0.9388, 0.7302, 0.8727], ["O", 0.9519, 0.4566, 0.6346], ["N", 0.9111, 0.193, 0.8555]]}, "definitions": "The barrier for holes is the channel's valence edge less the insulator's, and that for electrons is the insulator's conduction edge less the channel's. By our own rule, the glass's valence edge passes over one filled level for every 20 anions, which in oxides usually puts it 0.2 to 0.7 eV under the highest, and with nitrogen can put it further. Its conduction edge passes over up to as many empty levels that are spread over fewer than ten atoms.", "run_times": ["r²SCAN and HSE06 on the channel's crystal (4 atoms): 11 s on 16 vCPUs (Intel Xeon).", "melt, quench and vibrations of the glass with PET-MAD, 6 runs (119 atoms): 1,652 to 2,579 s each on 4 vCPUs (AMD EPYC).", "r²SCAN relaxation of the glass in the DFT code, 6 runs (119 atoms): 101 to 241 s each on 16 vCPUs (AMD EPYC, Intel Xeon).", "levels of the glass in the DFT code, once with HSE06 and twice with dielectric-dependent PBE0, 6 runs (119 atoms): 208 to 285 s each on 16 vCPUs (AMD EPYC).", "melt and quench of the insulator on the channel with PET-MAD, 10 runs (301 atoms): 789 to 1,526 s each on 16 vCPUs (AMD EPYC, Intel Xeon).", "r²SCAN relaxation of the stack in the DFT code, 10 runs (391 atoms): 359 to 948 s each on 16 vCPUs (AMD EPYC, Intel Xeon)."]}